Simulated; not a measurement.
{"formula": "C6H18B10O2", "space_group": "P-1", "property": "spin–orbit splittings at the band edges", "method": {"name": "r²SCAN with spin–orbit coupling", "program": "dft", "known_error": "In our tests on 11 semiconductors with no atom heavier than tellurium, r²SCAN's split-off energies were typically 5% under the measured ones (in Carrier and Wei, arXiv:cond-mat/0403409), while its gaps are usually too narrow, and its spin splittings have had only one test against measurement (Sakano et al., arXiv:1205.3005)."}, "notes": ["The bands, and so the gap, were made self-consistent with spin–orbit coupling, with no atom moved.", "The crystal has an inversion, which with time reversal keeps every level twofold, so no band's spins are split.", "Coordinates of k are in the reciprocal axes of the conventional cell.", "The remaining notes are on the crystal's structure and ground state.", "In a crystal of molecules, the gap in r²SCAN+rVV10 was typically 35 to 45% narrower than by G₀W₀ in our tests."], "structure": {"cell": {"a": 7.04, "b": 7.424, "c": 11.699, "alpha": 84.46, "beta": 87.66, "gamma": 89.17}, "sites": [["C", "2i", 0.0276, 0.1887, 0.3685], ["C", "2i", 0.096, 0.6667, 0.6916], ["C", "2i", 0.2643, 0.9916, 0.0889], ["C", "2i", 0.3288, 0.6726, 0.6615], ["C", "2i", 0.376, 0.8793, 0.1761], ["C", "2i", 0.4049, 0.8208, 0.5751], ["H", "2i", 0.0455, 0.2138, 0.4577], ["H", "2i", 0.0328, 0.9452, 0.634], ["H", "2i", 0.0841, 0.3554, 0.1209], ["H", "2i", 0.0675, 0.2472, 0.909], ["H", "2i", 0.1331, 0.5837, 0.31], ["H", "2i", 0.167, 0.1876, 0.3245], ["H", "2i", 0.134, 0.0408, 0.1289], ["H", "2i", 0.1694, 0.5255, 0.5108], ["H", "2i", 0.2327, 0.9155, 0.017], ["H", "2i", 0.2216, 0.1682, 0.6699], ["H", "2i", 0.2448, 0.8868, 0.8072], ["H", "2i", 0.3064, 0.5503, 0.9869], ["H", "2i", 0.3139, 0.8441, 0.5018], ["H", "2i", 0.3495, 0.1083, 0.055], ["H", "2i", 0.4226, 0.9455, 0.6151], ["H", "2i", 0.3997, 0.3362, 0.2089], ["H", "2i", 0.4486, 0.5627, 0.3988], ["H", "2i", 0.4562, 0.2218, 0.458], ["B", "2i", 0.0213, 0.449, 0.7181], ["B", "2i", 0.051, 0.5859, 0.8316], ["B", "2i", 0.1375, 0.3606, 0.8428], ["B", "2i", 0.1978, 0.5081, 0.6099], ["B", "2i", 0.228, 0.313, 0.7044], ["B", "2i", 0.2436, 0.7311, 0.793], ["B", "2i", 0.2762, 0.5372, 0.8891], ["B", "2i", 0.3872, 0.3663, 0.811], ["B", "2i", 0.4227, 0.4594, 0.6662], ["B", "2i", 0.451, 0.5982, 0.7791], ["O", "2i", 0.3707, 0.8981, 0.2781], ["O", "2i", 0.4872, 0.7577, 0.1275]], "relaxed_in": "r²SCAN+rVV10", "starting_structure": "a measured one from the Crystallography Open Database"}, "values": {"r²SCAN_gap_without_the_coupling_eV": 5.45, "r²SCAN_gap_with_the_coupling_eV": 5.45, "valence_top_at": "zone-boundary point k = (0.5, 0, 0.5)", "conduction_bottom_at": "near k = (0.33, 0.25, 0.5)", "valence_spin_splitting_meV": 0, "valence_spin_splitting_coefficient_α_eV_Å": 0, "conduction_spin_splitting_meV": 0, "conduction_spin_splitting_coefficient_α_eV_Å": 0}, "ground_state": {"method": "r²SCAN+rVV10", "program": "dft", "energy_above_hull_meV_per_atom": 174, "magnetic_order": "none"}, "notes_on_the_results": {"notes": ["Without the coupling, neither edge is a threefold level that lies clear of the other bands, so no split-off energy is given.", "The remaining notes are on the crystal's structure and ground state.", "Its volume ends 9% smaller than in the measured structure from which it began. The calculation leaves out thermal and zero-point expansion."]}, "run_times": {"this_property": ["r²SCAN single point, 2 runs (72 atoms): 15 s (18 k-points) and 33 s (72 k-points) on 16 vCPUs (Intel Xeon).", "r²SCAN single point with band energies, 3 runs (72 atoms, 18 k-points): from 32 s (bands at 53 k-points) to 44 s (bands at 96 k-points) on 16 vCPUs (Intel Xeon), summing to 1.9 min.", "r²SCAN+SOC single point with band energies (72 atoms, 18 k-points, with a search for the band edges over many further k-points): 36 s on 16 vCPUs (Intel Xeon).", "Together these used 53 vCPU-minutes."]}}